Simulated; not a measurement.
{"formula": "K3Lu(PO4)2", "space_group": "P2_1/m", "property": "orbital make-up of the electronic states", "method": {"name": "r²SCAN, with Löwdin's projections of the states", "program": "our DFT code", "known_error": "In our tests on 61 crystals, our DFT code and VASP agreed within 0.05 eV on a centre and 1 point on a share nine times in ten, but another choice of orbitals often changes a share by 10 to 60% of itself, and typically moves a centre by 0.1 eV, or by 0.3 for an early metal's d and 0.7 for a metal's p."}, "notes": ["Our DFT code projects the states on free atoms' orbitals, made orthogonal by Löwdin's method, and our own script averages over energy, so counts and shares are approximate.", "A shell's centre is the mean energy of the middle 80% of its filled states, over all its element's atoms, and its marks are the means around their 10% and 90% points. Its count includes its share of the bonds, so a formally empty shell has one too.", "What a shell has below the lowest energy that is counted, as in the 2s bands of N, O and F, is left out, so its count can be short.", "Energies are from the valence-band top, and states are counted down to −12 eV, or −17 for K 3p. A shell may have gaps between its marks, so its centre is a mean and needn't be a level. Weight in a distant band can pull a mark far out, and the centre too.", "The shares of the highest filled and the lowest empty state are means over any states that are degenerate with them. Those within 0.3 eV can differ, since a flatter band nearby can outweigh that state.", "The d shell of Lu is wide enough to take in part of the neighbours' states, so its weight in the filled states can be too high.", "r²SCAN puts Lu's filled 4f levels too high, so their centre is too shallow.", "These states are calculated without spin–orbit coupling, which would split Lu 4f.", "The remaining notes are on the crystal's structure and ground state.", "The gap in r²SCAN is typically 20 to 30% too narrow, by our tests."], "caution": "Some of these results are doubtful; see the notes after them.", "values": {"filled_shells": {"K 3p": {"electrons_per_atom": 6.0, "centre_eV": -11.44, "lower_mark_eV": -11.7, "upper_mark_eV": -11.2}, "Lu 5d": {"electrons_per_atom": 1.2, "centre_eV": -3.58, "lower_mark_eV": -7.0, "upper_mark_eV": -0.9}, "Lu 4f": {"electrons_per_atom": 14.0, "centre_eV": -1.75, "lower_mark_eV": -2.2, "upper_mark_eV": -1.3}, "P 3p": {"electrons_per_atom": 1.1, "centre_eV": -4.7, "lower_mark_eV": -5.5, "upper_mark_eV": -2.6}, "O 2p": {"electrons_per_atom": 5.1, "centre_eV": -2.38, "lower_mark_eV": -5.7, "upper_mark_eV": -0.3}}, "shares_within_0.3_eV_of_the_valence_band_top_percent": {"O 2p": 95, "Lu 4f": 2, "Lu 5d": 1, "the rest": 2}, "shares_within_0.3_eV_of_the_conduction_band_bottom_percent": {"Lu 5d": 3, "O 2p": 2, "the rest": 95}, "shares_of_the_highest_filled_state_percent": {"O 2p": 98, "the rest": 2}, "shares_of_the_lowest_empty_state_percent": {"Lu 5d": 2, "O 2p": 1, "the rest": 97}}, "structure": {"cell": {"a": 7.679, "b": 5.605, "c": 9.391, "beta": 92.07}, "sites": [["K", "2e", 0.0012, 0.25, 0.2048], ["K", "2e", 0.2801, 0.25, 0.9223], ["K", "2e", 0.8128, 0.25, 0.5775], ["Lu", "2e", 0.5246, 0.25, 0.2657], ["P", "2e", 0.2825, 0.25, 0.571], ["P", "2e", 0.7275, 0.25, 0.9021], ["O", "2e", 0.1232, 0.25, 0.4705], ["O", "2e", 0.4482, 0.25, 0.4835], ["O", "2e", 0.6645, 0.25, 0.0571], ["O", "2e", 0.9257, 0.25, 0.8994], ["O", "4f", 0.2828, 0.0262, 0.6693], ["O", "4f", 0.3454, 0.5241, 0.1749]], "relaxed_in": "r²SCAN", "starting_structure": "a calculated one from the Materials Project"}, "ground_state": {"method": "r²SCAN", "program": "our DFT code", "energy_above_hull_meV_per_atom": 0, "magnetic_order": "none"}, "notes_on_the_results": {"notes": ["The highest energy at which K 3p holds most of the states is −11.07 eV, and the next band begins 3.15 eV above that.", "The rest of the states lies in shells that aren't named, such as most elements' outer s, or in no orbital, as between the atoms. At the conduction-band bottom it is so large that the named shells are a poor description. Most metals' empty p shells aren't projected on, so their neighbours' counts and shares take in part of that weight."]}, "run_times": {"this_property": ["Our DFT code, r²SCAN single point with density of states (28 atoms, 60 k-points, 480-point k-mesh for the density of states): 57 s on 16 vCPUs (AMD EPYC)."]}}